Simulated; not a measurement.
{"material": "amorphous Sb₅₅Ge₁₃Te₃₂", "family": "selector and phase-change alloys", "design": {"base": "Sb", "second": "Te", "second_percent": 32, "third": "Ge", "third_percent": 13, "fourth": null, "fourth_percent": 0}, "nominal_atomic_percent": {"Ge": 13.0, "Sb": 55.0, "Te": 32.0}, "method": "One cell of this glass, which learned potentials quenched from the melt and DFT then relaxed. One cell's values scatter about the glass's. The melts were cooled under a load, which was chosen to bring six trial glasses near their measured densities. So fast a quench leaves more disorder than a real glass has, and the composition may really crystallise or unmix. VASP then calculated the cells in r²SCAN+rVV10 at one k-point, without spin. A cell counts as relaxed if no force is over 0.15 eV/Å. A learned potential proposes how the ions follow a strain or a field, and directions in which it slides are pinned. That can leave one cell's modulus a fifth too high. The moduli are Voigt's averages, an upper bound. Neighbours are counted within 0.4 Å of the sum of their covalent radii but not across four-membered rings, and their means are over the atoms. The mean bond length averages each kind of bond's median. The formation energy is from the elements' crystals and molecules, whose runs had their own cutoff and k-meshes, with no correction. The electrons' responses are plain r²SCAN's. The spectrum is of independent electrons on a finer mesh, with the empty bands raised by HSE06's shift. Tauc's line is fitted where α is 100,000 to 400,000 per cm. The index is at 1550 nm, from that spectrum alone. The index leaves out the defects' absorption, below the Tauc gap or under 0.25 eV in r²SCAN. A nearly gapless cell's index can be a fifth from the others'.", "check_against_measurements": {"summary": "Against measurements on chalcogenide films and glasses, this method's mean error, and its root-mean-square error in a change, were: density 3% low and 4% (32 cases, and 1 with no value); Young's modulus 14% low and 20% (32 cases); index 7% high and 11% (18 cases); dielectric constant κ 4% high and 24% (8 cases, and 2 with no value); Tauc gap 22% low and 29% (27 cases). Over amorphous materials of all sorts, they were 1% high and 2% for 50 bond lengths, and 1% high and 13% for 53 coordination numbers. Between like materials the Tauc gap did no better than predicting no change. There were too few cases to judge dielectric constant κ. No formation energy or thermal conductivity was compared.", "properties": {"density": {"bar": "met", "least_change_taken_as_resolved": "10%"}, "Young's modulus": {"bar": "missed, with an error in a change of 20%, against a bar of 13% and 44% for predicting no change", "least_change_taken_as_resolved": "22%"}, "refractive index": {"bar": "missed, with an error in a change of 11%, against a bar of 3.5% and 22% for predicting no change", "least_change_taken_as_resolved": "13%"}, "mean bond length": {"bar": "missed, with an error in a change of 2.7% among films, against a bar of 2% and 22% for predicting no change", "least_change_taken_as_resolved": "4%"}, "mean coordination number": {"bar": "missed, with an error in a change of 13% (15% among films), against a bar of 10% and 69% for predicting no change", "least_change_taken_as_resolved": "17%"}}, "failed": {"Tauc gap, between like materials": "an error in a change of 29%, against a bar of 9% and 24% for predicting no change"}}, "atoms_in_the_cell": {"Ge": 13, "Sb": 56, "Te": 33}, "density_g_per_cm3": 5.953, "youngs_modulus_gpa": 25.403, "mean_coordination": 2.902, "mean_bond_length_angstrom": 2.845, "formation_energy_ev_per_atom": 0.084, "bulk_modulus_gpa": 20.302, "shear_modulus_gpa": 9.835, "failures": [], "structure_from_the_learned_potential": {"cubic_cell_side_angstrom": 14.794, "positions_angstrom": {"Ge": [[8.072, 4.328, 12.069], [9.795, 9.548, 7.603], [14.629, 5.393, 7.87], [8.173, 9.925, 10.72], [9.571, 7.584, 3.072], [1.423, 2.427, 1.237], [12.854, 5.207, 3.915], [13.925, 2.388, 0.439], [4.677, 11.899, 10.373], [6.565, 2.051, 7.441], [2.48, 6.943, 4.933], [13.479, 7.445, 2.876], [5.823, 9.023, 3.202]], "Sb": [[4.822, 7.002, 14.144], [11.298, 13.842, 14.647], [7.107, 13.048, 13.721], [10.013, 9.034, 12.42], [2.758, 13.317, 1.899], [4.751, 2.719, 11.228], [14.053, 13.628, 11.29], [1.683, 9.621, 1.505], [12.194, 10.488, 11.222], [8.256, 1.826, 1.22], [10.699, 2.047, 13.738], [2.527, 2.796, 6.25], [6.291, 14.011, 10.446], [9.639, 13.023, 12.429], [13.193, 11.893, 0.945], [11.423, 3.643, 7.24], [6.121, 10.622, 12.338], [1.055, 11.433, 3.672], [4.551, 2.41, 3.454], [5.931, 11.688, 2.755], [0.58, 13.658, 6.225], [1.485, 10.699, 12.366], [13.715, 13.901, 3.048], [1.456, 8.629, 6.702], [4.824, 5.387, 10.067], [6.91, 4.68, 8.007], [3.829, 7.918, 8.308], [9.448, 0.969, 11.343], [9.178, 9.914, 4.949], [13.239, 6.259, 11.664], [0.391, 6.657, 0.86], [13.037, 12.408, 7.394], [7.129, 1.922, 12.876], [6.309, 0.774, 5.102], [7.816, 8.123, 8.769], [4.61, 5.974, 6.162], [1.846, 2.569, 11.853], [8.693, 4.372, 4.985], [2.672, 12.501, 7.774], [7.607, 4.63, 0.885], [5.842, 9.804, 7.432], [3.138, 10.662, 5.571], [2.311, 4.738, 2.13], [6.696, 7.873, 5.437], [0.925, 4.781, 4.693], [7.223, 13.189, 7.864], [3.558, 7.749, 2.57], [0.317, 1.4, 7.596], [12.265, 8.941, 8.687], [3.576, 9.051, 11.134], [1.685, 0.095, 10.313], [10.777, 7.097, 10.393], [13.744, 9.406, 4.722], [11.554, 10.859, 3.464], [8.169, 11.281, 0.944], [4.626, 1.003, 8.943]], "Te": [[8.834, 0.752, 7.814], [13.769, 8.831, 12.964], [9.031, 1.714, 4.125], [2.331, 4.235, 8.712], [0.115, 7.365, 9.673], [6.842, 6.686, 11.984], [3.842, 10.927, 0.232], [0.52, 13.656, 0.129], [12.367, 14.532, 9.212], [13.448, 1.836, 12.701], [10.215, 4.962, 2.672], [12.255, 1.417, 2.17], [4.884, 4.262, 14.657], [10.245, 4.892, 13.357], [9.396, 11.759, 9.088], [7.835, 12.412, 4.816], [9.096, 4.008, 9.68], [3.143, 13.167, 12.156], [5.709, 0.594, 1.532], [2.613, 6.644, 12.388], [9.576, 13.504, 2.048], [12.025, 6.301, 6.306], [13.039, 4.837, 0.536], [7.47, 8.026, 1.365], [0.379, 11.322, 9.796], [13.166, 2.109, 5.655], [6.274, 4.849, 3.478], [1.692, 0.955, 3.36], [11.597, 13.339, 5.093], [11.469, 8.421, 1.38], [3.919, 13.935, 5.577], [13.117, 3.799, 9.518], [2.866, 1.302, 14.216]]}}, "structure_relaxed_by_dft": {"cubic_cell_side_angstrom": 14.948, "positions_angstrom": {"Ge": [[7.889, 4.561, 12.192], [10.031, 9.731, 7.764], [14.744, 5.562, 8.06], [8.362, 10.245, 10.743], [9.668, 7.379, 3.235], [1.499, 2.498, 1.19], [12.95, 5.168, 4.159], [14.104, 2.243, 0.523], [4.768, 12.038, 10.299], [6.533, 2.083, 7.169], [2.393, 7.096, 5.036], [13.571, 7.378, 3.007], [5.966, 8.988, 3.224]], "Sb": [[4.797, 7.218, 14.259], [11.447, 14.012, 14.916], [7.33, 13.274, 13.657], [10.177, 9.301, 12.462], [2.813, 13.315, 1.955], [4.727, 2.736, 10.959], [14.089, 14.165, 11.81], [1.69, 9.675, 1.57], [12.39, 10.78, 11.343], [8.065, 1.708, 1.122], [10.457, 2.226, 14.444], [2.572, 2.88, 6.27], [6.31, 14.247, 10.388], [9.926, 13.422, 12.495], [13.459, 12.103, 1.027], [11.539, 3.697, 7.552], [6.31, 10.871, 12.31], [0.945, 11.339, 3.832], [4.829, 1.929, 2.844], [6.128, 11.625, 2.698], [0.625, 13.959, 6.361], [1.362, 11.044, 12.357], [13.984, 14.026, 3.194], [1.345, 8.677, 7.014], [4.858, 5.549, 10.12], [6.831, 4.811, 8.013], [3.938, 8.132, 8.468], [9.529, 1.3, 11.811], [9.514, 9.774, 5.04], [13.288, 6.432, 11.92], [0.305, 6.671, 0.967], [13.338, 12.738, 7.724], [6.88, 2.119, 12.922], [6.287, 0.449, 4.927], [7.916, 8.39, 8.873], [4.575, 6.219, 6.296], [1.849, 2.618, 11.806], [8.926, 4.032, 4.884], [2.692, 12.677, 7.92], [7.627, 4.664, 1.154], [5.932, 9.989, 7.449], [3.046, 10.667, 5.813], [2.318, 4.864, 2.124], [6.764, 7.955, 5.537], [0.937, 4.803, 4.682], [7.378, 13.533, 7.859], [3.577, 7.838, 2.687], [0.386, 1.541, 7.719], [12.504, 9.099, 8.914], [3.458, 9.207, 11.537], [1.639, 0.001, 10.507], [10.907, 7.27, 10.522], [13.965, 9.389, 4.791], [11.764, 10.865, 3.51], [8.249, 11.335, 0.635], [4.617, 0.939, 8.731]], "Te": [[8.931, 0.942, 7.685], [13.882, 9.087, 13.106], [9.134, 1.403, 3.86], [2.421, 4.534, 8.595], [0.168, 7.402, 9.993], [6.812, 7.029, 12.119], [3.87, 11.02, 0.335], [0.623, 13.867, 0.081], [12.492, 14.831, 9.522], [13.678, 1.883, 12.848], [10.459, 4.775, 2.61], [12.455, 1.387, 2.349], [4.972, 4.475, 14.87], [10.013, 4.986, 13.658], [9.612, 12.037, 9.12], [8.036, 12.157, 4.86], [8.927, 4.151, 9.809], [3.277, 13.305, 12.218], [5.195, 14.641, 1.09], [2.486, 6.79, 12.63], [9.729, 13.264, 2.119], [12.048, 6.326, 6.456], [13.262, 4.755, 0.33], [7.668, 7.93, 1.428], [0.569, 11.305, 9.572], [13.271, 2.192, 5.868], [6.414, 4.717, 3.776], [2.084, 0.998, 3.337], [11.921, 13.398, 5.141], [11.576, 8.389, 1.555], [3.967, 13.758, 5.308], [13.296, 3.935, 9.746], [2.928, 1.504, 14.177]]}}, "run_times": ["melt and quench on a learned NEP in LAMMPS, and an anneal on PET-MAD-S 1.6, 6 runs (98 to 102 atoms): 704 to 917 s each on 4 vCPUs (Intel Xeon).", "r²SCAN+rVV10 relaxation in VASP, 6 runs (98 to 102 atoms): 1,059 to 2,890 s each on 16 vCPUs (AMD EPYC, Intel Xeon).", "r²SCAN response to a field in VASP, with no result, 3 runs: 97 to 13,201 s each on 16 vCPUs (AMD EPYC).", "r²SCAN+rVV10 elastic constants in VASP, 6 runs (98 to 102 atoms): 970 to 1,666 s each on 16 vCPUs (AMD EPYC, Intel Xeon).", "HSE06 levels in VASP, 4 runs (98 to 102 atoms): 93 to 303 s each on 16 vCPUs (AMD EPYC, Intel Xeon).", "r²SCAN optical spectrum in VASP, 4 runs (98 to 102 atoms): 557 to 725 s each on 16 vCPUs (AMD EPYC, Intel Xeon).", "r²SCAN response to a field in VASP (102 atoms): 8,671 s on 16 vCPUs (AMD EPYC)."]}